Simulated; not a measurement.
{"formula": "PdTe2", "space_group": "P-3m1", "property": "relaxed structure and formation energy", "method": {"name": "r²SCAN+rVV10", "program": "dft", "known_error": "On layered crystals in our tests, it missed measured formation enthalpies by 0.08 eV per atom and volumes by 1.9% on average. Its competing phases and elements may have used any of our builds. Put on one zero, their energies agreed within 0.13 meV per atom in nine of ten, but about one magnetic run in fifty ended in another state."}, "notes": ["A learned potential took the relaxation's first steps, and DFT finished it. No distortion of lower symmetry was looked for, except any that an order of spins or orbitals brings, so the crystal may be unstable against one.", "The values with spin–orbit coupling rest on a further run, with no atom moved. All the others leave it out.", "The hull is built from a list of measured and predicted phases of these elements, in the same method. Most of those were relaxed by a learned potential and then loosely by DFT, which in a few left the potential's cell as it was.", "In our tests the cohesive energies of 22 transition metals missed by 0.4 eV per atom on average, and a compound carries its elements' errors in proportion.", "The states at the Fermi level are averaged over about 0.1 eV.", "The formation energy is relative to fcc Pd (ferromagnetic in r²SCAN+rVV10, unlike the real metal; the moments lower that metal by about 10 meV per Pd atom) and trigonal Te."], "structure": {"cell": {"a": 4.052, "c": 5.161}, "sites": [["Pd", "1a", 0, 0, 0], ["Te", "2d", "1/3", "2/3", 0.2658]], "relaxed_in": "r²SCAN+rVV10", "before_relaxation": {"source": "a measured one from the Crystallography Open Database", "space_group": "P-3m1", "cell": {"a": 4.024, "c": 5.113}, "sites": [["Pd", "1a", 0, 0, 0], ["Te", "2d", "1/3", "2/3", 0.2663]]}}, "values": {"formation_energy_eV_per_atom": -0.349, "energy_above_hull_meV_per_atom": 0, "cohesive_energy_eV_per_atom": 3.5, "band_gap_eV": 0.0, "states_at_fermi_level_per_eV_per_atom": 0.47, "unenhanced_sommerfeld_coefficient_mJ_per_K2_per_mol_of_atoms": 1.11, "density_g_per_cm3": 8.18, "volume_Å3_per_atom": 24.46, "magnetic_order": "none", "formation_energy_with_spin_orbit_eV_per_atom": -0.344, "band_gap_with_spin_orbit_eV": 0.0, "states_at_fermi_level_with_spin_orbit_per_eV_per_atom": 0.48, "dimensions_of_bonding": 2, "is_polar": false, "nearest_neighbours_Å": {"Pd–Te": 2.71}, "neighbours": {"Pd": "6 Te at 2.71 Å [PdTe₆ octahedron, angles 83 to 97°]", "Te": "3 Pd at 2.71 Å"}, "lowest_mixture_of_other_formulas": [{"formula": "Pd3Te8", "space_group": "R-3", "share_of_atoms": 0.524, "formation_energy_eV_per_atom": -0.253, "structure_is_from": "Alexandria"}, {"formula": "Pd2Te3", "space_group": "P-3m1", "share_of_atoms": 0.476, "formation_energy_eV_per_atom": -0.347, "structure_is_from": "OQMD"}], "energy_above_that_mixture_meV_per_atom": -52}, "measured": ["Measured at 113 K: a = 4.024 Å and c = 5.113 Å (Pell et al., Acta Crystallographica C, 1996; COD 2004955). The relaxed volume is 2.4% larger. In the measured cell, the relaxed fractional coordinates put every atom within 0.01 Å of its measured place.", "The measured topological class is that of a semimetal whose bands touch, a type-II Dirac semimetal (quoted by Ghosh et al., arXiv:1908.04099, 2019).", "The measured bulk modulus is 62.9 GPa, at room temperature, by x-ray diffraction under pressure, on a powder (Furue et al., arXiv:2108.05304, 2021).", "The measured slope of the bulk modulus with pressure is 6.7, at room temperature, by x-ray diffraction under pressure, on a powder (Furue et al., arXiv:2108.05304, 2021).", "The measured Debye temperature is 202 K, from the low-temperature heat capacity, on a single crystal (Salis et al., arXiv:2102.08433, 2021).", "The measured melting point is 1025 K (assessed by the Alloy Phase Diagram Program).", "The measured resistivity is 24 ± 5 μΩ cm, in the basal plane, at 300 K, by four-probe measurement, on single crystals (Teknowijoyo et al., arXiv:1804.00723, 2018).", "The measured plasma energy is about 4.5 eV, in the basal plane, at a low temperature, from the optical conductivity's spectral weight, on a single crystal (van Heumen et al., arXiv:1911.08733, 2019).", "The measured electron–phonon coupling is 0.59, by McMillan's formula from the critical temperature, on a polycrystal (Hooda and Yadav, arXiv:1704.07194, 2017).", "The measured superconducting critical temperature is 1.72 K, by heat capacity, on a single crystal (Amit and Singh, arXiv:1801.03288, 2018).", "The measured Sommerfeld coefficient is 6.01 mJ/K² per mole of formula units, from 0.4 to 3 K, from the normal state's heat capacity, on a single crystal (Amit and Singh, arXiv:1801.03288, 2018).", "Measured: band gap 0 eV (C6, a metal, no gap).", "Measured: density 8.33 g/cm³ (Cd(OH)2 (C6) type, single crystal, pycnometry).", "Measured: density 8.3 g/cm³ (Cd(OH)2 (C6) type, single crystal, X-ray density).", "Measured: density 8.29 g/cm³ (CdI2 type, polycrystal).", "Measured: formation enthalpy -0.2617 eV/atom (298.15 K, solution calorimetry).", "Measured: formation enthalpy -75.75 kJ/mol (298.15 K, solution calorimetry).", "Measured: formation enthalpy -75.75 kJ/mol, or -0.2617 eV/atom (298.15 K, solution calorimetry).", "Measured: volume 23.90 Å³/atom (113 K, diffraction)."], "notes_on_the_results": {"notes": ["Through its 6 Te, Pd shares edges with 6 Pd.", "The strongest bonds, judged by their lengths, form layers, and the shortest contact between those is Te–Te at 3.36 Å.", "Learned potentials relaxed some other structures of this formula and put them higher, and DFT didn't calculate them. The nearest is in space group Pbca, and is estimated to lie about 95 meV per atom higher.", "The relaxed crystal is itself among the listed phases, one from the Materials Project, and the Materials Project or the COD lists a sample in its space group.", "No lower state came from starting with parallel or opposed spins."]}, "run_times": {"relaxation_and_ground_state": ["r²SCAN+rVV10 single point, 8 runs: from 5 s (3 atoms, 525 k-points, light settings) to 8 s (6 atoms, 243 k-points, spin-polarised, light settings) on 4 vCPUs (AMD EPYC), summing to 52 s.", "r²SCAN+rVV10 single point, 2 runs (6 atoms, 288 k-points, spin-polarised, light settings): 8 to 9 s each on 16 vCPUs (AMD EPYC).", "r²SCAN+rVV10 relaxation (3 atoms, 486 k-points, 6 steps): 8 s on 4 vCPUs (AMD EPYC).", "r²SCAN+rVV10 relaxation (3 atoms, 3,328 k-points, 5 steps): 14 s on 16 vCPUs (AMD EPYC).", "r²SCAN+rVV10 single point with band energies (3 atoms, 800 k-points, bands at 359 k-points): 10 s on 4 vCPUs (AMD EPYC).", "r²SCAN+rVV10 single point with density of states (3 atoms, 2,112 k-points): 12 s on 4 vCPUs (AMD EPYC).", "r²SCAN+rVV10+SOC single point with density of states (3 atoms, 2,112 k-points): 15 s on 16 vCPUs (AMD EPYC).", "Together these used 18 vCPU-minutes."]}}